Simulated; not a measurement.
{"formula": "AgFe2S3", "space_group": "Cmce", "property": "magnetic ground state among collinear orders", "method": {"name": "r²SCAN", "program": "dft", "known_error": "On insulators without a U in our tests, it told rightly whether a magnet has a net moment or is an antiferromagnet in 124 of 135, missed measured ordered moments by 0.4 μB on average, and gave an order to 9 of 22 that really have none. Its competing phases and elements may have used one too. Put on one zero, their energies agreed within 0.13 meV per atom in nine of ten, but about one magnetic run in fifty ended in another state."}, "notes": ["The moments are spins alone, and a site's is that within a sphere whose radius is about 0.4 of its atom's shortest bond.", "A label such as S2 counts that element's sites, in the structure's order.", "A real form can lie above another if it is made at high pressure or temperature. DFT can also misrank two forms, as r²SCAN puts rutile above anatase, and hcp Co above bcc.", "r²SCAN's large moments can open a gap in a chalcogenide or pnictide of Fe, Co or Ni that is really a metal, as FeSe is, though a real gap may also be over twice as wide."], "caution": "Some of these results are doubtful; see the notes after them.", "values": {"magnetic_order": "antiferromagnetic", "kind_of_order_is_decided_in_this_method": true, "net_moment_μB_per_formula_unit": 0.0, "site_moments_μB": {"Fe": [3.21, -3.21], "S2": [0.05, -0.05]}, "list_of_orders": [{"order": "the ground state's order (spins opposed in none of the Fe–Fe pairs at 2.68 Å, all at 3.04 Å, all at 3.81 Å and all at 5.29 Å)", "energy_meV_per_magnetic_atom": -347}, {"order": "spins opposed in none of the Fe–Fe pairs at 2.68 Å, all at 3.04 Å, all at 3.81 Å and none at 5.29 Å", "energy_meV_per_magnetic_atom": -339}, {"order": "spins opposed in half of the Fe–Fe pairs at 2.68 Å, half at 3.04 Å, all at 3.81 Å and half at 5.29 Å", "energy_meV_per_magnetic_atom": -309}, {"order": "spins opposed in all of the Fe–Fe pairs at 2.68 Å, none at 3.04 Å, all at 3.81 Å and all at 5.29 Å", "energy_meV_per_magnetic_atom": -275}, {"order": "parallel spins", "energy_meV_per_magnetic_atom": 0}]}, "structure": {"cell": {"a": 11.589, "b": 6.589, "c": 12.943}, "sites": [["Ag", "8f", 0, 0.1451, 0.1956], ["Fe", "16g", 0.1648, 0.1592, 0.4372], ["S", "8f", 0, 0.2082, 0.876], ["S", "16g", 0.1768, 0.172, 0.6144]], "relaxed_in": "r²SCAN", "starting_structure": "a measured one from the Crystallography Open Database"}, "ground_state": {"method": "r²SCAN", "program": "dft", "energy_above_hull_meV_per_atom": 6}, "notes_on_the_results": {"notes": ["By their coarse meshes of k-points, the list's energies can be several meV off.", "The crystal lies 6 meV per atom above another structure of this formula, a measured one (COD 9013697) in space group P2_1/c.", "Spins are parallel out to 2.65 Å, and opposed in all of the Fe–Fe pairs at 2.82 Å and in all at 3.82 Å. The spins form alternating (100) layers, 2.0 to 3.8 Å apart.", "This is the lowest state found from 39 collinear starts. The list's distances and energies, per Fe, are from rougher runs with fewer k-points, on the structure relaxed from parallel spins. With the two compared states relaxed and with the full k-points, this state lies 400 meV per Fe below parallel spins. The list leaves out further states, from −275 up. In the list, the state at 0 is a metal."]}}